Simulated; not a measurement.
{"material": "Hf0.75Zr0.25O2 with La on 6.25% of the cation sites and compensating vacancies on 1.56% of the O sites, stress-free", "wanted": "its permittivity, stiffness and piezoelectric constants", "series": ["Fluorite oxides with 2 La on cation sites and 1 anion vacancy, in a cell of 32 formula units, stress-free: the host changes", "Hf0.75Zr0.25O2 with 2 X on cation sites and 1 anion vacancy, in a cell of 32 formula units, stress-free: the element X changes", "Hf0.75Zr0.25O2 with 2n La on cation sites and n anion vacancies, in a cell of 32 formula units, stress-free: the number n changes"], "method": "Plane-wave PAW DFT in our DFT code, at 0 K, in a neutral periodic cell of 32 formula units, Hf23Zr7La2O63, with a smooth cutoff centred at 570 eV (510 in HSE06). Structures were searched with the learned potential PET-MAD, and relaxed on the forces of r²SCAN+rVV10. The cations are in one fixed quasi-random arrangement. Vacancies and guest anions are on the lowest sites that a search of each stress-free phase found. The search for the tetragonal phase leans against forms in which Hf and Zr lose their eighth bond, so such a form can lie lower. The cell's edges are relaxed and its angles held, but for the monoclinic one. Values in r²SCAN, PBEsol, LDA and HSE06 are each relaxed again in that functional, on its own lattice. Gaps are between the last filled and the first empty level on four k-points that include Γ, after a search for lower electronic states. Optical permittivities and Born charges are by perturbation theory, on k-points that our DFT code refines. The ions' harmonic response, the stiffness and the Berry phases are by finite differences on the k-point (¼, ¼, ¼), and in HSE06 on those four points.", "definitions": "Permittivities are relative and at fixed strain, stiffnesses are at fixed field, and piezoelectric constants are the proper ones. All are those of one domain, with no part from moving walls, hopping defects or a change of phase. Axes 1, 2 and 3 are x, y and z, which lie along or near each cell's a, b and c. In the polar phase a is the long axis, and c points along the polarisation as counted from the fluorite structure. The tetragonal phase has a cell like the fluorite's, and its fourfold axis is that of its largest shift, which is usually a. d33f is along c, with the plane across it clamped. A mean is a third of the trace. The effective polar frequency is that at which one vibration with all the Born charges' strength would give the ions' part of the permittivity. The shifts are means along axis 3, for a field or a strain along it, and linearity is tested only there. Coordinations are Hoppe's effective ones.", "known_errors": ["Mean errors of r²SCAN+rVV10 against measurements at room temperature, with marks that were set beforehand: monoclinic and polar fluorites' static permittivity, 17% on 4 values (mark 25%); bulk yttria-stabilised zirconia's static permittivity, 21% on 4 values (mark 20%) and 44% on 1 change with doping, which misses; doped tetragonal and cubic films' static permittivity, 41% on 6 values (mark 25%), which misses; yttria-stabilised zirconia's optical permittivity, 9% on 1 value (mark 10%).", "For HfO2 and its alloys alone, the sizes were off by these amounts: static permittivity −31 to +145% (8 values).", "For ZrO2 and its alloys alone, the sizes were off by these amounts: static permittivity −11 to +27% (6 values); optical permittivity +9% (1 value).", "Laboratories differ by up to about half on these permittivities. Stiffnesses, piezoelectric constants, strained films and uncompensated vacancies weren't checked against measurements.", "Against denser k-meshes, in one or two doped cells, the semilocal permittivities, stiffnesses and e33 moved by 0.2% at most, and the shears' e by under 2%, but the one k-point splits tetragonal HfO2's two equal principal values by up to 6%.", "In 16 polar cells VASP, along our DFT code's patterns of shifts, differed on average by 2.9% in the ions' part of ε33, 3.7% in e33 and 0.6% in C33.", "In 3 doped hafnias, the standard deviation between two or three quasi-random arrangements was 0 to 2% in the monoclinic phase's mean static permittivity, 1 to 5% in the polar one's, 18 to 39% in the tetragonal one's and 7 to 43% in e33.", "In 5 doped zirconias, the standard deviation between two or three quasi-random arrangements was 0 to 1% in the monoclinic phase's mean static permittivity, 1 to 10% in the polar one's, 2 to 7% in the tetragonal one's and 3 to 32% in e33."], "doubts": ["Some of these results are doubtful; see the notes after them."], "phases": {"polar orthorhombic (Pca2₁)": {"mean_static_permittivity": {"r²SCAN+rVV10": 22.8, "r²SCAN": 23.5, "PBEsol": 24.1, "LDA": 22.7, "HSE06": 22.7}, "static_permittivity_11_22_33": {"r²SCAN+rVV10": [20.3, 23.9, 24.2], "r²SCAN": [20.9, 24.8, 24.9], "PBEsol": [21.4, 25.7, 25.1], "LDA": [20.3, 24.3, 23.6], "HSE06": [20.2, 23.8, 24.2]}, "mean_optical_permittivity": {"r²SCAN+rVV10": 4.78, "r²SCAN": 4.75, "PBEsol": 5.19, "LDA": 5.21, "HSE06": 4.45}, "e33_C_per_m2": {"r²SCAN+rVV10": -1.48, "r²SCAN": -1.35, "PBEsol": -1.41, "LDA": -1.59, "HSE06": -1.34}, "e31_C_per_m2": {"r²SCAN+rVV10": -1.57, "r²SCAN": -1.84, "PBEsol": -1.5, "LDA": -1.2, "HSE06": -1.89}, "e32_C_per_m2": {"r²SCAN+rVV10": -1.6, "r²SCAN": -1.6, "PBEsol": -1.52, "LDA": -1.48, "HSE06": -1.54}, "e15_C_per_m2": {"r²SCAN+rVV10": -0.28, "r²SCAN": -0.36, "PBEsol": -0.27, "LDA": -0.17, "HSE06": -0.4}, "e24_C_per_m2": {"r²SCAN+rVV10": 0.62, "r²SCAN": 0.6, "PBEsol": 0.65, "LDA": 0.68, "HSE06": 0.5}, "d33_pm_per_V": {"r²SCAN+rVV10": -2.5, "r²SCAN": -1.8, "PBEsol": -2.4, "LDA": -3.2, "HSE06": -1.8}, "d31_pm_per_V": {"r²SCAN+rVV10": -2.6, "r²SCAN": -3.9, "PBEsol": -2.5, "LDA": -1.1, "HSE06": -4.3}, "d32_pm_per_V": {"r²SCAN+rVV10": -2.5, "r²SCAN": -2.4, "PBEsol": -2.5, "LDA": -2.4, "HSE06": -2.0}, "d15_pm_per_V": {"r²SCAN+rVV10": -3.3, "r²SCAN": -4.7, "PBEsol": -3.5, "LDA": -2.0, "HSE06": -5.4}, "d24_pm_per_V": {"r²SCAN+rVV10": 6.9, "r²SCAN": 6.8, "PBEsol": 7.9, "LDA": 7.8, "HSE06": 5.6}, "d33f_pm_per_V": {"r²SCAN+rVV10": -4.09, "r²SCAN": -3.7, "PBEsol": -4.05, "LDA": -4.39, "HSE06": -3.58}, "C11_C22_C33_GPa": {"r²SCAN+rVV10": [365, 371, 371], "r²SCAN": [342, 370, 373], "PBEsol": [350, 358, 358], "LDA": [386, 376, 370], "HSE06": [335, 379, 381]}, "C23_C13_C12_GPa": {"r²SCAN+rVV10": [126, 113, 142], "r²SCAN": [124, 104, 132], "PBEsol": [123, 112, 139], "LDA": [132, 128, 157], "HSE06": [125, 100, 129]}, "C44_C55_C66_GPa": {"r²SCAN+rVV10": [90, 84, 117], "r²SCAN": [88, 78, 112], "PBEsol": [83, 78, 111], "LDA": [88, 87, 120], "HSE06": [90, 75, 112]}, "Hill_bulk_and_shear_moduli_GPa": {"r²SCAN+rVV10": [207, 105], "r²SCAN": [200, 102], "PBEsol": [201, 99], "LDA": [218, 105], "HSE06": [199, 103]}, "gap_eV": {"r²SCAN+rVV10": 4.0, "r²SCAN": 4.05, "PBEsol": 3.52, "LDA": 3.5, "HSE06": 5.12}, "lattice_constants_A": {"r²SCAN+rVV10": [5.272, 5.055, 5.098], "r²SCAN": [5.289, 5.066, 5.114], "PBEsol": [5.265, 5.052, 5.094], "LDA": [5.218, 5.012, 5.05], "HSE06": [5.284, 5.067, 5.112]}, "what_explains_them_in_r²SCAN+rVV10": {"volume_per_cation_site_A3": 33.96, "density_g_per_cm3": 9.212, "by_element": {"La": {"coordination": 6.5, "bond_A": 2.391, "bader_charge_e": 2.14, "mean_born_charge_e": 4.3, "shift_against_O_pm_per_MV_per_cm": 0.96, "shift_against_O_pm_per_percent_of_strain": -2.02}, "Hf": {"coordination": 6.7, "bond_A": 2.131, "bader_charge_e": 2.73, "mean_born_charge_e": 5.2, "shift_against_O_pm_per_MV_per_cm": 0.79, "shift_against_O_pm_per_percent_of_strain": -1.02}, "Zr": {"coordination": 6.5, "bond_A": 2.139, "bader_charge_e": 2.68, "mean_born_charge_e": 5.28, "shift_against_O_pm_per_MV_per_cm": 0.84, "shift_against_O_pm_per_percent_of_strain": -1.12}, "O": {"coordination": 3.3, "bond_A": 2.137, "bader_charge_e": -1.36, "mean_born_charge_e": -2.62}}, "largest_shear_stress_that_the_held_shape_leaves_GPa": 0.4, "anions'_mean_polar_shift_A": 0.278, "vacancies'_and_guest_anions'_sites": [{"what": "anion vacancy", "bonded_sites": ["Hf", "Hf", "La"], "nearest_dopant_A": 2.0}], "effective_polar_frequency_per_cm": 297, "ions'_part_of_the_permittivity_33": {"linear": 19.4, "between fields of ±1 MV/cm": 19.4}, "with_the_ions_clamped": {"e33_C_per_m2": 0.59, "C33_GPa": 429}, "ions'_part_of_e33_C_per_m2": {"linear": -2.07, "between strains of ±0.5%": -2.07}}}, "tetragonal (P4₂/nmc)": {"mean_static_permittivity": {"r²SCAN+rVV10": 46.6, "r²SCAN": 31.5, "PBEsol": 38.8, "LDA": 33.5, "HSE06": 30.7}, "static_permittivity's_principal_values": {"r²SCAN+rVV10": [24.2, 36.1, 79.4], "r²SCAN": [24.7, 34.3, 35.6], "PBEsol": [26.0, 36.0, 54.4], "LDA": [24.6, 32.2, 43.6], "HSE06": [24.2, 33.3, 34.5]}, "mean_optical_permittivity": {"r²SCAN+rVV10": 4.8, "r²SCAN": 4.77, "PBEsol": 5.22, "LDA": 5.24, "HSE06": 4.47}, "gap_eV": {"r²SCAN+rVV10": 4.53, "r²SCAN": 4.41, "PBEsol": 4.09, "LDA": 4.08, "HSE06": 5.63}, "lattice_constants_A": {"r²SCAN+rVV10": [5.175, 5.11, 5.119], "r²SCAN": [5.201, 5.124, 5.13], "PBEsol": [5.151, 5.11, 5.117], "LDA": [5.102, 5.068, 5.074], "HSE06": [5.193, 5.119, 5.125]}, "share_of_Hf_and_Zr_with_eight_bonds_of_those_that_vacancies_allow": {"r²SCAN+rVV10": 0.46, "r²SCAN": 0.27, "PBEsol": 0.5, "LDA": 0.5, "HSE06": 0.27}, "no_value": {"r²SCAN+rVV10": "It's unstable against some strain, so nothing that rests on its stiffness is given."}, "what_explains_them_in_r²SCAN+rVV10": {"volume_per_cation_site_A3": 33.85, "density_g_per_cm3": 9.245, "by_element": {"La": {"coordination": 7.8, "bond_A": 2.44, "bader_charge_e": 2.15, "mean_born_charge_e": 4.22, "shift_against_O_pm_per_MV_per_cm": 0.94}, "Hf": {"coordination": 6.6, "bond_A": 2.132, "bader_charge_e": 2.73, "mean_born_charge_e": 5.22, "shift_against_O_pm_per_MV_per_cm": 3.17}, "Zr": {"coordination": 6.9, "bond_A": 2.157, "bader_charge_e": 2.7, "mean_born_charge_e": 5.4, "shift_against_O_pm_per_MV_per_cm": 3.48}, "O": {"coordination": 3.3, "bond_A": 2.148, "bader_charge_e": -1.36, "mean_born_charge_e": -2.64}}, "largest_shear_stress_that_the_held_shape_leaves_GPa": 0.9, "anions'_mean_tetragonal_shift_along_a_b_c_A": [0.22, 0.03, 0.12], "vacancies'_and_guest_anions'_sites": [{"what": "anion vacancy", "bonded_sites": ["Hf", "Hf", "Zr", "Zr"], "nearest_dopant_A": 4.2}], "effective_polar_frequency_per_cm": 195, "ions'_part_of_the_permittivity_33": {"linear": 42.5, "between fields of ±1 MV/cm": 70.5}}}, "monoclinic (P2₁/c)": {"mean_static_permittivity": {"r²SCAN+rVV10": 18.6, "r²SCAN": 19.1, "PBEsol": 19.6, "LDA": 18.6, "HSE06": 18.4}, "static_permittivity's_principal_values": {"r²SCAN+rVV10": [15.5, 19.6, 20.7], "r²SCAN": [16.0, 20.0, 21.3], "PBEsol": [16.3, 20.5, 22.0], "LDA": [15.4, 19.4, 20.9], "HSE06": [15.7, 19.1, 20.4]}, "mean_optical_permittivity": {"r²SCAN+rVV10": 4.65, "r²SCAN": 4.61, "PBEsol": 5.02, "LDA": 5.05, "HSE06": 4.3}, "Hill_bulk_and_shear_moduli_GPa": {"r²SCAN+rVV10": [164, 94]}, "gap_eV": {"r²SCAN+rVV10": 3.98, "r²SCAN": 3.99, "PBEsol": 3.49, "LDA": 3.46, "HSE06": 5.08}, "lattice_constants_A": {"r²SCAN+rVV10": [5.274, 5.118, 5.238], "r²SCAN": [5.317, 5.146, 5.236], "PBEsol": [5.29, 5.127, 5.225], "LDA": [5.228, 5.078, 5.191], "HSE06": [5.329, 5.159, 5.222]}, "what_explains_them_in_r²SCAN+rVV10": {"angles_deg": [90.0, 90.0, 98.6], "volume_per_cation_site_A3": 34.94, "density_g_per_cm3": 8.954, "by_element": {"La": {"coordination": 6.1, "bond_A": 2.359, "bader_charge_e": 2.13, "mean_born_charge_e": 4.3, "shift_against_O_pm_per_MV_per_cm": 0.65}, "Hf": {"coordination": 6.7, "bond_A": 2.129, "bader_charge_e": 2.72, "mean_born_charge_e": 5.14, "shift_against_O_pm_per_MV_per_cm": 0.53}, "Zr": {"coordination": 6.5, "bond_A": 2.137, "bader_charge_e": 2.67, "mean_born_charge_e": 5.19, "shift_against_O_pm_per_MV_per_cm": 0.59}, "O": {"coordination": 3.4, "bond_A": 2.137, "bader_charge_e": -1.36, "mean_born_charge_e": -2.59}}, "largest_shear_stress_that_the_held_shape_leaves_GPa": 0.3, "vacancies'_and_guest_anions'_sites": [{"what": "anion vacancy", "bonded_sites": ["Hf", "La", "Zr"], "nearest_dopant_A": 2.1}], "effective_polar_frequency_per_cm": 333, "ions'_part_of_the_permittivity_33": {"linear": 14.8, "between fields of ±1 MV/cm": 14.8}}}}, "changes": {"from": "Hf0.75Zr0.25O2, stress-free", "the polar phase's mean static permittivity": {"r²SCAN+rVV10": 0.9, "r²SCAN": 0.9, "PBEsol": 0.9, "LDA": 0.8, "HSE06": 1.0, "methods_agree_on_the_sign": "yes"}, "the polar phase's e33, in C/m²": {"r²SCAN+rVV10": -0.02, "r²SCAN": -0.03, "PBEsol": -0.02, "LDA": -0.05, "HSE06": -0.02, "methods_agree_on_the_sign": "yes"}, "the polar phase's d33 with its plane clamped, in pm/V": {"r²SCAN+rVV10": -0.45, "r²SCAN": -0.42, "PBEsol": -0.44, "LDA": -0.5, "HSE06": -0.37, "methods_agree_on_the_sign": "yes"}, "the tetragonal phase's mean static permittivity": {"r²SCAN+rVV10": -22.3, "r²SCAN": -64.8, "PBEsol": -34.1, "LDA": -17.1, "HSE06": -40.4, "methods_agree_on_the_sign": "yes"}, "the monoclinic phase's mean static permittivity": {"r²SCAN+rVV10": 0.7, "r²SCAN": 0.9, "PBEsol": 0.8, "LDA": 0.6, "HSE06": 0.9, "methods_agree_on_the_sign": "yes"}}, "r²SCAN+rVV10_structure_of_the_polar_phase": {"cell_A": [[10.544, 0.0, 0.0], [0.0, 10.109, 0.0], [0.0, 0.0, 10.196]], "fractional_positions": {"La": "0.9928 0.9997 0.9943; 0.7527 0.5081 0.7520", "Hf": "0.9843 0.9903 0.5007; 0.0199 0.7565 0.2485; 0.9836 0.4892 0.4970; 0.0133 0.2599 0.7472; 0.7667 0.9942 0.2561; 0.7380 0.7678 0.0190; 0.7359 0.7606 0.4927; 0.7669 0.4904 0.2496; 0.7340 0.2564 0.4996; 0.4835 0.9913 0.9984; 0.4979 0.7640 0.7405; 0.5151 0.7578 0.2479; 0.4862 0.4890 0.0060; 0.4864 0.4868 0.5035; 0.5143 0.2523 0.7520; 0.5168 0.2581 0.2511; 0.2607 0.9911 0.7499; 0.2674 0.9912 0.2490; 0.2384 0.7539 0.9997; 0.2331 0.7576 0.4959; 0.2700 0.4911 0.2539; 0.2351 0.2628 0.0046; 0.2340 0.2561 0.5000", "Zr": "0.0203 0.7525 0.7450; 0.9883 0.4885 0.0007; 0.0180 0.2618 0.2552; 0.7630 0.9849 0.7429; 0.7330 0.2573 0.0032; 0.4828 0.9940 0.4968; 0.2674 0.4853 0.7490", "O": "0.8524 0.8347 0.8666; 0.8839 0.8491 0.6211; 0.8695 0.8556 0.3760; 0.8748 0.8460 0.1352; 0.9509 0.5844 0.8168; 0.8255 0.5948 0.5468; 0.9378 0.5853 0.3078; 0.8096 0.5848 0.0486; 0.8744 0.3377 0.8803; 0.8837 0.3529 0.6207; 0.8648 0.3566 0.3760; 0.8837 0.3609 0.1297; 0.9275 0.0837 0.7848; 0.8097 0.0805 0.5554; 0.9355 0.0896 0.3194; 0.8057 0.0953 0.0842; 0.6126 0.8597 0.8751; 0.6274 0.8867 0.6235; 0.6151 0.8912 0.3745; 0.6311 0.9018 0.1278; 0.5840 0.6458 0.5908; 0.6863 0.6629 0.3142; 0.5721 0.6575 0.0727; 0.6075 0.3785 0.8834; 0.6255 0.3795 0.6215; 0.6193 0.3964 0.3752; 0.6326 0.3942 0.1288; 0.6762 0.1434 0.8284; 0.5679 0.1516 0.5755; 0.6793 0.1597 0.3240; 0.5591 0.1595 0.0738; 0.3640 0.8557 0.8718; 0.3776 0.8569 0.6192; 0.3652 0.8542 0.3705; 0.3894 0.8553 0.1208; 0.4618 0.5893 0.8257; 0.3282 0.5953 0.5754; 0.4374 0.5916 0.3265; 0.3233 0.5907 0.0751; 0.3662 0.3563 0.8759; 0.3838 0.3520 0.6255; 0.3697 0.3556 0.3780; 0.3831 0.3542 0.1282; 0.4298 0.0850 0.8194; 0.3157 0.0913 0.5734; 0.4329 0.0907 0.3205; 0.3151 0.0866 0.0680; 0.1261 0.8776 0.8636; 0.1338 0.8942 0.6192; 0.1160 0.8934 0.3743; 0.1463 0.8815 0.1311; 0.1980 0.6516 0.8215; 0.0746 0.6542 0.5675; 0.1851 0.6573 0.3212; 0.0661 0.6626 0.0654; 0.1201 0.3888 0.8766; 0.1347 0.3918 0.6267; 0.1209 0.3954 0.3778; 0.1388 0.4067 0.1280; 0.1732 0.1497 0.8314; 0.0667 0.1609 0.5654; 0.1871 0.1585 0.3234; 0.0750 0.1810 0.0835"}}, "notes_on_the_results": {"doubts": ["In every method the tetragonal cell has distorted with the cell's own period, and only 27 to 50% of the Hf and Zr that could have eight bonds keep them. That can halve its permittivity.", "In r²SCAN+rVV10 the tetragonal cell would deform if it were wholly free, so its permittivity is only that of a held cell. The other methods weren't tested for that.", "The tetragonal phase's ions don't respond linearly to fields of ±1 MV/cm in r²SCAN+rVV10, so its linear values may hold only for much smaller ones.", "The tetragonal phase's atoms moved further after its cell was relaxed, which leaves a stress of 0.6 GPa in r²SCAN+rVV10."]}, "run_times": ["one phase's search with PET-MAD, and its r²SCAN+rVV10 relaxations in our DFT code, 6 runs (95 atoms): 506 to 3,903 s each on 8 vCPUs (AMD EPYC, Intel Xeon).", "r²SCAN+rVV10 relaxations and responses to fields and strains, for 3 phases, in our DFT code (95 atoms): 4,142 s on 16 vCPUs (AMD EPYC).", "the phases relaxed again in r²SCAN, in our DFT code, with steps from PET-MAD (95 atoms): 325 s on 8 vCPUs (Intel Xeon).", "r²SCAN relaxations and responses to fields and strains, for 3 phases, in our DFT code (95 atoms): 1,849 s on 16 vCPUs (AMD EPYC).", "the phases relaxed again in PBEsol, in our DFT code, with steps from PET-MAD (95 atoms): 346 s on 8 vCPUs (Intel Xeon).", "PBEsol relaxations and responses to fields and strains, for 3 phases, in our DFT code (95 atoms): 1,416 s on 16 vCPUs (AMD EPYC).", "the phases relaxed again in LDA, in our DFT code, with steps from PET-MAD (95 atoms): 271 s on 8 vCPUs (Intel Xeon).", "LDA relaxations and responses to fields and strains, for 3 phases, in our DFT code (95 atoms): 1,294 s on 16 vCPUs (AMD EPYC).", "HSE06 relaxations and responses to fields and strains, for 3 phases, in our DFT code (95 atoms): 18,118 s on 16 vCPUs (AMD EPYC)."]}